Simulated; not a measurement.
{"formula": "Co5Ge2", "space_group": "P6_3cm", "property": "orbital make-up of the electronic states", "method": {"name": "r²SCAN, with Löwdin's projections of the states", "program": "our DFT code", "known_error": "In our tests on 61 crystals, our DFT code and VASP agreed within 0.05 eV on a centre and 1 point on a share nine times in ten, but another choice of orbitals often changes a share by 10 to 60% of itself, and typically moves a centre by 0.1 eV, or by 0.3 for an early metal's d and 0.7 for a metal's p."}, "notes": ["Our DFT code projects the states on free atoms' orbitals, made orthogonal by Löwdin's method, and our own script averages over energy, so counts and shares are approximate.", "A shell's centre is the mean energy of the middle 80% of its filled states, over all its element's atoms, and its marks are the means around their 10% and 90% points. Its count includes its share of the bonds, so a formally empty shell has one too.", "Energies are from the Fermi level, and states are counted down to −12 eV, or −17 for Ge 4s and Ge 4p. A shell may have gaps between its marks, so its centre is a mean and needn't be a level. Weight in a distant band can pull a mark far out, and the centre too.", "Densities of states are of both spins, and are converged to about 5%, except beside narrow peaks and in dips. Those at the Fermi level are averaged over about 0.1 eV, so beside a steep edge they take in its tail.", "The rest of the states lies in shells that aren't named, such as most elements' outer s, or in no orbital, as between the atoms. Most metals' empty p shells aren't projected on, so their neighbours' counts and shares take in part of that weight.", "The remaining notes are on the crystal's structure and ground state.", "r²SCAN puts the magnetic metals Cr, Fe and Co too low in energy beside many of their compounds, so one that has been made can seem unstable, most of all where that element is among its competing phases.", "r²SCAN can give a metal moments that are too large, or that the real one lacks, and can choose the wrong order."], "values": {"filled_shells": {"Co 3d": {"electrons_per_atom": 7.9, "centre_eV": -2.23, "lower_mark_eV": -4.4, "upper_mark_eV": -0.5}, "Ge 4s": {"electrons_per_atom": 1.4, "centre_eV": -9.93, "lower_mark_eV": -11.5, "upper_mark_eV": -4.8}, "Ge 4p": {"electrons_per_atom": 3.2, "centre_eV": -4.52, "lower_mark_eV": -6.7, "upper_mark_eV": -1.6}}, "states_at_the_fermi_level_per_eV_per_atom": 0.81, "mean_states_per_eV_per_atom_in_ranges_from_the_fermi_level": {"−1.5 to 0 eV": 1.32, "−0.3 to 0 eV": 1.17, "0 to 0.3 eV": 0.44, "0 to 1.5 eV": 0.7}, "shares_at_the_fermi_level_percent": {"Co 3d": 86, "Ge 4p": 8, "Ge 4s": 2, "the rest": 5}, "states_at_the_fermi_level_per_eV_per_atom_of_its_element": {"Co 3d": 0.97, "Ge 4s": 0.044, "Ge 4p": 0.23}}, "structure": {"cell": {"a": 6.798, "c": 12.238}, "sites": [["Co", "2a", 0, 0, 0], ["Co", "4b", "1/3", "2/3", 0.1394], ["Co", "6c", 0.296, 0, 0.1784], ["Co", "6c", 0.3113, 0, 0.3824], ["Co", "6c", 0.3561, 0, 0.7726], ["Co", "6c", 0.3686, 0, 0.9765], ["Ge", "2a", 0, 0, 0.295], ["Ge", "4b", "1/3", "2/3", 0.3425], ["Ge", "6c", 0.3278, 0, 0.5767]], "relaxed_in": "r²SCAN", "starting_structure": "a guess, made by putting other elements into another crystal's structure, and relaxing or resizing it with learned potentials"}, "ground_state": {"method": "r²SCAN", "program": "our DFT code", "energy_above_hull_meV_per_atom": 81, "magnetic_order": "ferromagnetic"}, "notes_on_the_results": {"notes": ["Within 1.5 eV of the Fermi level the density of states, per eV and atom and averaged over about 0.1 eV, is highest (1.98) at −1.40 eV. It stays above half of that from −2.98 to −0.98 eV, which reaches beyond those 1.5 eV. Within 1.5 eV of the Fermi level it is lowest (0.34) at +0.20 eV."]}, "run_times": {"this_property": ["Our DFT code, r²SCAN single point with density of states (42 atoms, 108 k-points, 726-point k-mesh for the density of states, spin-polarised): 37 min on 16 vCPUs (Intel Xeon)."]}}